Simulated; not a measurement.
{"formula": "Nd3CuSiS7", "space_group": "P6_3", "property": "electric field gradients and quadrupole couplings", "method": {"name": "r²SCAN", "program": "our DFT code", "known_error": "In our tests on 74 crystals, 83 quadrupole couplings of various elements lay typically 10% from the measured ones, and within 25% four times in five, though small ones can be far off."}, "notes": ["The gradients are for atoms at rest. Vzz is the tensor's principal value of largest size. A coupling is the size of eQVzz/h, for the isotope's tabulated quadrupole moment Q (Stone, IAEA, INDC(NDS)-0833, 2021). A site's number counts its element's sites in the structure's order.", "Any hyperfine field from the 4f moments of Nd is left out.", "The remaining notes are on the crystal's structure and ground state.", "Nd is calculated as trivalent, with its 4f electrons held in the core, so their moment and levels are left out. Its PAW file is pslibrary's, regenerated with an added f projector that was set by agreement with VASP.", "r²SCAN puts Cu's and Ag's filled d levels too high, so such a compound's gap is typically 0.6 to 1.1 eV too narrow, and can close."], "caution": "Some of these results are doubtful; see the notes after them.", "values": {"sites": {"Nd": {"Vzz_1e21_V_per_m2": null}, "Cu": {"Vzz_1e21_V_per_m2": 8.36, "asymmetry": 0.0, "Vzz_axis": "along c", "isotope": "63Cu", "quadrupole_coupling_size_MHz": 44.5, "highest_NQR_line_MHz": 22.2}, "Si": {"Vzz_1e21_V_per_m2": -0.93, "asymmetry": 0.0}, "S1": {"Vzz_1e21_V_per_m2": 9.14, "asymmetry": 0.0, "isotope": "33S", "quadrupole_coupling_size_MHz": 15.3, "highest_NQR_line_MHz": 7.67}, "S2": {"Vzz_1e21_V_per_m2": 2.71, "asymmetry": 0.94, "isotope": "33S", "quadrupole_coupling_size_MHz": 4.55, "highest_NQR_line_MHz": 2.59}, "S3": {"Vzz_1e21_V_per_m2": 9.81, "asymmetry": 0.12, "isotope": "33S", "quadrupole_coupling_size_MHz": 16.5, "highest_NQR_line_MHz": 8.25}}}, "structure": {"cell": {"a": 10.19, "c": 5.782}, "sites": [["Nd", "6c", 0.1246, 0.357, 0], ["Cu", "2a", 0, 0, 0.4748], ["Si", "2b", "1/3", "2/3", 0.5871], ["S", "2b", "1/3", "2/3", 0.2238], ["S", "6c", 0.087, 0.2506, 0.4844], ["S", "6c", 0.113, 0.5881, 0.7292]], "relaxed_in": "r²SCAN", "starting_structure": "a calculated one from the Materials Project"}, "ground_state": {"method": "r²SCAN", "program": "our DFT code", "energy_above_hull_meV_per_atom": 0, "magnetic_order_without_4f_moments": "none"}, "notes_on_the_results": {"notes": ["In 10²¹ V/m², Vzz comes out as −9.13 (asymmetry 0.90) at Nd. That isn't given as a value, since the 4f electrons are frozen as a round shell, which leaves out their own gradient.", "By Löwdin's projections, Cu's d orbitals hold 9.75 electrons, and dxy + dx²−y² − (dxz + dyz)/2 − dz² is −0.10, with z along the axis of Vzz. These counts move charge from anions to cations, so they compare only between sites with like neighbours, and to about 0.03 electron. A positive imbalance makes Vzz more positive, but uneven p orbitals, which aren't counted, often outweigh it.", "Where the asymmetry is near 1, Vzz's sign and axis say little."]}, "run_times": {"this_property": ["Our DFT code, r²SCAN single point with electric field gradients (24 atoms, 112 k-points): 16 s on 16 vCPUs (AMD EPYC).", "Our DFT code, r²SCAN single point (24 atoms, 112 k-points): 19 s on 16 vCPUs (AMD EPYC).", "Together these used 9.3 vCPU-minutes."]}}